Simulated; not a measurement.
{"formula": "Sr3Pm2PuN6", "space_group": "C2/m", "property": "relaxed structure and formation energy", "method": {"name": "r²SCAN", "program": "our DFT code", "known_error": "On compounds of Pa to Cm in our tests, with or without rVV10, it missed over 50 measured formation enthalpies by 0.07 to 0.08 eV per atom and 147 volumes by 2.2% on average."}, "notes": ["A learned potential took the relaxation's first steps, and DFT finished it. No distortion of lower symmetry was looked for, except any that an order of spins or orbitals brings, so the crystal may be unstable against one.", "The values with spin–orbit coupling rest on a further run, with no atom moved and the spins started along c. All the others leave it out.", "The hull is built from a list of measured and predicted phases of these elements, in the same method. Most of those were relaxed by a learned potential and then loosely by DFT, which in a few left the potential's cell as it was.", "The density takes Pm's mass number as 145.", "The density takes Pu's mass number as 244.", "A label such as Sr1 counts that element's sites, in the structure's order.", "Our list of phases has no other structure of this formula, so none was compared.", "Pm is calculated as trivalent, with its 4f electrons held in the core, so their moment and levels are left out. Its PAW file is pslibrary's, regenerated with an added f projector that was set by agreement with VASP.", "Holding 4f in the core leaves false steps in formation energy from one lanthanide to the next. The energy above the hull mostly cancels these steps. A frozen 4f shell overstates the lanthanides' contraction. In our r²SCAN tests against measured cells, insulators' volumes were typically 2% too large with Pr or Nd and 1 to 2% too small with Dy to Tm, against 0.5% too large with Y, La or Lu.", "A partly filled 5f shell has several states in r²SCAN, and a calculation can end in one that is up to 0.1 eV per atom above the lowest, with another gap and another ranking of the magnetic orders.", "The moments on plutonium are the spins alone, without the orbital moment, which opposes the spin and is usually as large or larger. The real moments on plutonium, and their order, may be quite different, or they may vanish.", "The formation energy isn't corrected for spin–orbit coupling.", "Its values with spin–orbit coupling are our DFT code's without it, plus the changes that VASP finds in r²SCAN, since our DFT code can't add it with our PAW files that hold 4f electrons in the core.", "r²SCAN can choose the wrong magnetic order, or give one to a crystal that really has none."], "caution": "Some of these results are doubtful; see the notes after them.", "structure": {"cell": {"a": 6.264, "b": 10.746, "c": 6.362, "beta": 109.14}, "sites": [["Sr", "2a", 0, 0, 0], ["Sr", "4g", 0, 0.3364, 0], ["Pm", "4h", 0, 0.1639, 0.5], ["Pu", "2d", 0, 0.5, 0.5], ["N", "4i", 0.2594, 0, 0.716], ["N", "8j", 0.2154, 0.3535, 0.7046]], "relaxed_in": "r²SCAN", "before_relaxation": {"source": "a calculated one from the Alexandria database", "space_group": "C2/m", "cell": {"a": 6.253, "b": 10.834, "c": 6.378, "beta": 109.17}, "sites": [["Sr", "2a", 0, 0, 0], ["Sr", "4g", 0, 0.3346, 0], ["Pm", "4h", 0, 0.1672, 0.5], ["Pu", "2d", 0, 0.5, 0.5], ["N", "4i", 0.2717, 0, 0.7036], ["N", "8j", 0.2195, 0.3498, 0.7084]]}}, "values": {"formation_energy_eV_per_atom": -1.25, "energy_above_hull_meV_per_atom": 3, "band_gap_eV": 0.4, "gap_is_direct": false, "least_direct_gap_eV": 0.63, "density_g_per_cm3": 7.23, "volume_Å3_per_atom": 16.86, "magnetic_order_without_4f_moments": "ferromagnetic", "kind_of_order_is_decided_in_this_method": false, "net_moment_without_4f_moments_μB_per_formula_unit": 2.0, "band_gap_with_spin_orbit_eV": 0.36, "dimensions_of_bonding": 3, "is_polar": false, "nearest_neighbours_Å": {"Pu–N": 2.2, "Pm–N": 2.48, "Sr–N": 2.62}, "neighbours": {"Sr1": "6 N (4 at 2.64 and 2 at 2.80 Å) [SrN₆ octahedron, angles 73 to 107°]", "Sr2": "6 N (2 at 2.62, 2 at 2.66 and 2 at 2.95 Å) [SrN₆ octahedron, uneven bonds, angles 77 to 99°]", "Pm": "6 N (2 at 2.48, 2 at 2.54 and 2 at 2.55 Å), 3 Pm (1 at 3.52 and 2 at 3.64 Å), 3 Pu (2 at 3.59 and 1 at 3.61 Å) and 6 Sr (2 at 3.64, 2 at 3.66 and 2 at 3.68 Å) [PmN₆ octahedron, angles 74 to 98°]", "Pu": "6 N (4 at 2.20 and 2 at 2.35 Å) and 6 Pm (4 at 3.59 and 2 at 3.61 Å) [PuN₆ octahedron]", "N1": "1 Pu at 2.35 Å, 2 Pm at 2.48 Å and 3 Sr (2 at 2.62 and 1 at 2.80 Å)", "N2": "1 Pu at 2.20 Å, 2 Pm at 2.54 and 2.55 Å and 3 Sr (1 at 2.64, 1 at 2.66 and 1 at 2.95 Å)"}, "shortest_distances_of_other_pairs_Å": {"Sr–Sr": 3.52, "Sr–Pu": 3.63}, "lowest_mixture_of_other_formulas": [{"formula": "Sr4PuN5", "space_group": "I4", "share_of_atoms": 0.556, "formation_energy_eV_per_atom": -0.988, "structure_is_from": "Alexandria"}, {"formula": "PmN", "space_group": "Fm-3m", "share_of_atoms": 0.333, "formation_energy_eV_per_atom": -1.671, "structure_is_from": "the Materials Project"}, {"formula": "SrPuN2", "space_group": "R-3m", "share_of_atoms": 0.111, "formation_energy_eV_per_atom": -1.328, "structure_is_by_analogy": true}], "energy_above_that_mixture_meV_per_atom": 3}, "notes_on_the_results": {"notes": ["Through its 6 N, each Sr shares edges with 6 Sr, 4 Pm and 2 Pu, and corners with 4 Pm and 2 Pu. Through its 6 N, Pm shares edges with 6 Sr, 3 Pm and 3 Pu, and corners with 6 Sr. Through its 6 N, Pu shares edges with 6 Sr and 6 Pm, and corners with 6 Sr.", "The formation energy is relative to fcc Sr (ferromagnetic in r²SCAN, unlike the real metal; the moments lower that metal by about 8 meV per Sr atom), double hcp Pm, distorted δ-Pu (not its usual form, antiferromagnetic in r²SCAN, unlike the real metal) and N₂ molecules.", "Promethium and plutonium have no stable isotopes, so this crystal is radioactive.", "The magnetic order is undecided, since the lowest states are too close to rank with confidence.", "The gap depends on the order: in r²SCAN and on the same k-points, another state, with opposed spins and no net moment, has a gap that is 0.21 eV wider.", "The band gap is indirect, from a point near k = (0.6, 0, −0.41) to the zone-boundary point k = (0, 0, 0.5). Both edges of the gap belong to the majority spin. The least direct gap within one spin lies at a point near k = (0.5, 0, −0.5). r²SCAN puts the filled 5f levels of plutonium too high and the empty ones too low, so the real gap may be much wider than r²SCAN's. Here k is in the reciprocal axes of the conventional cell.", "In VASP's r²SCAN, the gap with spin–orbit coupling is 0.30 eV, against 0.33 eV without it. Spin–orbit coupling changes the gap by at most a third, and on average narrows the direct gaps by under a third of the least one, so the bands are taken not to be inverted by it. Its band edges weren't searched for again with spin–orbit coupling, so its gap with that may be too wide."]}, "run_times": {"relaxation_and_ground_state": ["The learned potential PET-OMat, first guess at the structure, which DFT may not use (12 atoms): 9 s on 4 vCPUs (Intel Xeon).", "Our DFT code, r²SCAN single point, 4 runs (12 atoms): from 13 s (63 k-points, light settings) to 86 s (60 k-points, spin-polarised) on 4 vCPUs (Intel Xeon), summing to 3.1 min.", "Our DFT code, r²SCAN single point, 16 runs (spin-polarised): from 21 s (24 atoms, 32 k-points, light settings) to 7.1 min (48 atoms, 16 k-points, light settings) on 16 vCPUs (Intel Xeon), summing to 26 min.", "Our DFT code, r²SCAN relaxation (12 atoms, 96 k-points, spin-polarised, 13 steps): 2.4 min on 16 vCPUs (Intel Xeon).", "Our DFT code, r²SCAN single point with band energies, 2 runs (12 atoms, 192 k-points, spin-polarised): 36 s (bands at 52 k-points) and 58 s (bands at 186 k-points) on 16 vCPUs (Intel Xeon)."]}}